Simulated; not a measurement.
{"material": "5 layers of WSe₂, stacked as AbA CaC BcB AbA BaB", "series": ["5 layers of WSe₂: the stacking changes"], "method": "Plane-wave PAW DFT in VASP, with static nuclei and a dipole correction, for a free-standing stack. It's relaxed in r²SCAN+rVV10 at 380 eV and 12×12 k-points, and again in each of rev-vdW-DF2, optB86b-vdW and LDA, on that method's own lattice. The lattice is the lone layer's. HSE06-D3(BJ) gives single points on the r²SCAN+rVV10 structures, at 350 eV and 6×6 k-points. Levels are generalised Kohn–Sham ones, on the mesh and the lines of symmetry, or for HSE06 on its mesh and at the main method's edges and valleys. Spin–orbit coupling is left out unless it's named, and starts with spin were tried in r²SCAN+rVV10. Each layer's type of structure is assumed, and it may never have been made in that form. The stacking is chosen, and keeps its threefold symmetry. It needn't be the lowest. The FFT grids are set by hand, so that compared runs share them, and VASP warns wherever one is under its accurate size.", "definitions": "A stacking's letters are its planes' sites from the bottom, with capitals for the anions and a space between layers. Two layers are parallel if the sites run the same way from the first plane of each to its second. The binding energy is against the layers alone on the same lattice, per area of one interface, and a spacing is between the facing planes of atoms. The potential's step is the electrostatic potential in the vacuum above less that below, and so is positive where the dipole points up. An electron's vacuum level is that much higher below than above. The polarisation is the dipole per area, which is ε₀ times the step. The moved electrons are those that cross the middle of a gap as the layers are put together.", "known_errors": ["Against measurements, r²SCAN+rVV10's mean absolute error, as a share of their mean, is 16% for the steps of BN's and four dichalcogenides' parallel stacks of 2 to 6 layers (chiefly Wang et al., arXiv:2108.07659, and Cao et al., arXiv:2407.20303; 14 values, mostly too low; 18% in changes between like cases, with 13 of 16 the right way; mark met); 0.3% for hexagonal layers' lattice constants, against their bulk crystals' (11 values, mostly too high; 2.2% in changes between like cases, with 53 of 53 the right way; mark met); 1.6% for the distances between layers' middles, against their bulk crystals' (13 values, mostly too high; 3.4% in changes between like cases, with 67 of 67 the right way; mark met). The marks are our own, and were set beforehand.", "r²SCAN+rVV10's steps are 10% off measured ones in bilayers and 20% in thicker stacks, for BN and dichalcogenides. It puts MoS₂'s above those of WS₂, MoSe₂ and WSe₂, where the one study of all four puts it lowest.", "The LDA has no long-range dispersion. Its binding energies in an early sample of bilayers differ from r²SCAN+rVV10's by 34% (144 cases, mostly below, and 50% at worst).", "Band edges and gaps weren't checked against measurements. These methods' gaps, HSE06's included, are usually under a free layer's quasiparticle gap."], "layers": [{"layer": "WSe₂", "structure": "trigonal prismatic (H)", "r²SCAN+rVV10": {"own_lattice_constant_A": 3.303, "strain_percent": 0.0, "size_of_its_own_step_V": 0.0}}], "each_layer_against_the_one_below": ["parallel", "parallel", "parallel", "antiparallel"], "lattice_constant_A": {"r²SCAN+rVV10": 3.303, "rev-vdW-DF2": 3.299, "optB86b-vdW": 3.297, "LDA": 3.252}, "binding_energy_meV_per_A2": {"r²SCAN+rVV10": 22.05, "LDA": 12.69}, "spacings_from_the_bottom_A": {"r²SCAN+rVV10": [3.28, 3.271, 3.273, 3.267], "rev-vdW-DF2": [3.185, 3.185, 3.186, 3.177], "optB86b-vdW": [3.198, 3.197, 3.198, 3.188], "LDA": [3.081, 3.087, 3.09, 3.066]}, "potential's_step_mV": {"r²SCAN+rVV10": 145.3, "rev-vdW-DF2": 159.9, "optB86b-vdW": 152.5, "LDA": 197.4, "HSE06-D3(BJ)": 136.8}, "methods_agree_on_its_sign": "yes", "polarisation_pC_per_m": {"r²SCAN+rVV10": 1.287, "rev-vdW-DF2": 1.416, "optB86b-vdW": 1.35, "LDA": 1.748, "HSE06-D3(BJ)": 1.211}, "rise_of_the_mean_potential_at_the_atoms_from_each_layer_to_the_next_mV": {"r²SCAN+rVV10": [54.5, 48.9, 47.8, -6.8], "rev-vdW-DF2": [62.0, 53.4, 52.4, -9.2], "rev-vdW-DF2 with spin–orbit coupling": [61.3, 53.0, 51.6, -8.8], "optB86b-vdW": [58.6, 50.9, 50.0, -8.3], "LDA": [77.9, 65.4, 64.5, -12.1], "HSE06": [51.9, 46.0, 45.0, -7.1]}, "electrons_moved_up_across_each_gap_1e12_per_cm2": {"r²SCAN+rVV10": [-1.48, -1.44, -1.44, 0.11]}, "gap_eV": {"r²SCAN+rVV10": 1.21, "rev-vdW-DF2": 1.012, "rev-vdW-DF2 with spin–orbit coupling": 0.853, "optB86b-vdW": 1.04, "LDA": 0.914, "HSE06": 1.608}, "valence_and_conduction_edges_against_the_vacuum_above_eV": {"r²SCAN+rVV10": [-4.998, -3.788], "rev-vdW-DF2": [-5.008, -3.997], "rev-vdW-DF2 with spin–orbit coupling": [-4.926, -4.074], "optB86b-vdW": [-4.976, -3.936], "LDA": [-4.966, -4.051], "HSE06": [-5.179, -3.571]}, "their_places": {"r²SCAN+rVV10": ["Γ, with 16%, 44%, 30%, 9% and 1% on the layers from the bottom", "0.53 of the way from Γ to K, with 2%, 8%, 24%, 43% and 23% on the layers from the bottom"], "rev-vdW-DF2 with spin–orbit coupling": ["K, with 99%, 1%, 0%, 0% and 0% on the layers from the bottom", "0.56 of the way from Γ to K, with 2%, 12%, 31%, 44% and 11% on the layers from the bottom"], "HSE06": ["Γ, with 15%, 43%, 31%, 10% and 1% on the layers from the bottom", "0.53 of the way from Γ to K, with 2%, 9%, 25%, 42% and 23% on the layers from the bottom"]}, "r²SCAN+rVV10_structure": {"cell_A": [[2.8606, -1.6516, 0.0], [2.8606, 1.6516, 0.0], [0.0, 0.0, 44.0]], "fractional_positions": {"Se": "0.0000 0.0000 0.1617; 0.0000 0.0000 0.2374; 0.6667 0.6667 0.3120; 0.6667 0.6667 0.3878; 0.3333 0.3333 0.4621; 0.3333 0.3333 0.5379; 0.0000 0.0000 0.6123; 0.0000 0.0000 0.6881; 0.3333 0.3333 0.7624; 0.3333 0.3333 0.8382", "W": "0.3333 0.3333 0.1996; 0.0000 0.0000 0.3499; 0.6667 0.6667 0.5001; 0.3333 0.3333 0.6502; 0.0000 0.0000 0.8003"}}, "run_times": ["r²SCAN+rVV10 relaxation in VASP, 3 runs (3 atoms): 64 to 112 s each on 8 vCPUs (AMD EPYC).", "r²SCAN+rVV10 relaxation in VASP (15 atoms): 1,201 s on 16 vCPUs (AMD EPYC).", "r²SCAN+rVV10 single point and bands in VASP (15 atoms): 589 s on 32 vCPUs (AMD EPYC).", "rev-vdW-DF2 relaxation in VASP, 2 runs (3 atoms): 71 to 74 s each on 8 vCPUs (AMD EPYC).", "rev-vdW-DF2 relaxation in VASP (15 atoms): 308 s on 16 vCPUs (AMD EPYC).", "rev-vdW-DF2 single point and bands in VASP (15 atoms): 331 s on 16 vCPUs (AMD EPYC).", "rev-vdW-DF2 single point and bands with spin–orbit coupling in VASP (15 atoms): 769 s on 32 vCPUs (AMD EPYC).", "optB86b-vdW relaxation in VASP, 2 runs (3 atoms): 71 to 81 s each on 8 vCPUs (AMD EPYC, Intel Xeon).", "optB86b-vdW relaxation in VASP (15 atoms): 5,950 s on 16 vCPUs (AMD EPYC).", "optB86b-vdW single point and bands in VASP (15 atoms): 218 s on 16 vCPUs (AMD EPYC).", "LDA relaxation in VASP, 2 runs (3 atoms): 26 to 29 s each on 8 vCPUs (AMD EPYC).", "LDA relaxation in VASP (15 atoms): 437 s on 16 vCPUs (AMD EPYC).", "LDA single point and bands in VASP (15 atoms): 178 s on 16 vCPUs (Intel Xeon).", "r²SCAN+rVV10 single points with spin in VASP (15 atoms): 1,281 s on 16 vCPUs (AMD EPYC).", "r²SCAN+rVV10 single points of the layers, together and alone, in VASP (15 atoms): 6,018 s on 16 vCPUs (AMD EPYC).", "HSE06-D3(BJ) single point in VASP (15 atoms): 956 s on 32 vCPUs (AMD EPYC)."]}